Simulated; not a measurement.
{"step": "CH3N(CH3)CH2CH2NCH3* → CH3N(CH3)CH2CH2NCH2* + H*", "face": "NiAl(100)", "about": "Part of a network of reactions for the thermal atomic layer deposition of NiAl on itself. The slab was cut from the crystal at rev-vdW-DF2's lattice (a = 2.881 Å), and is 8.6 Å thick, with its lowest 57% of atoms held and Al outermost. In rev-vdW-DF2 its surface energy is 26% above that of the lowest face that was tried, (110), at chemical potentials midway between those of the film's equilibria with its two neighbouring solids. In rev-vdW-DF2's tests of this slab with Cl, CO and an adatom, a finer k-mesh than the energies' moved an energy of adsorption by up to 0.02 eV (1.4%), a wider cell (where the site was the same) by 0.007 eV (0.4%), and more held layers by 0.03 eV (1.9%), where the percentages are of those energies' mean size.", "method": "Plane-wave PAW DFT in our DFT code. rev-vdW-DF2 made the structures and vibrations, from starts that learned potentials proposed, and r²SCAN+rVV10, optB88-vdW and RPBE are single points on those structures. optB88-vdW is close kin to rev-vdW-DF2, so their agreement shows little, and RPBE has no dispersion, so it binds large fragments too weakly. A star marks what is adsorbed. Each fragment is alone in its cell on a clean face, where a film that grows is crowded and rough. Energies are electronic, with no zero-point energy unless they say so. The slab is Al48Ni36, with its lowest 48 atoms held, in a cell of 1.00 nm² by 25 Å, with a dipole correction. Its k-mesh is 2×2 shifted for structures and 3×3 shifted for energies, which are extrapolated from a Gaussian smearing of 0.2 eV. Each energy had a search for lower electronic states. rev-vdW-DF2's also tested for a magnet, and the other methods have spin only where it found one. Wavenumbers are with the slab held still, so by the reduced mass the stretch of a bond to one of its atoms is too low, by up to about half where that atom is much the lighter. Reactants and products are each at their lowest found, and apart, from runs that aren't among those timed here. Atoms count as bonded within 1.22 times the sum of their covalent radii plus 0.1 Å, and hollows of different stacking aren't told apart.", "search": "The learned potential PET-MAD began 18 scans and 40 guesses with the bonds half made, and refined the lowest, which it also tried at 24 other places. Another learned potential climbed from 32 copies of the lowest tops. DFT tried 2 of the lowest paths, and a lower one may exist. Moves between sites and conformers are taken to be faster than the step. One calculator jumped between all these structures, which is the likely cause of any warning on its trajectory's energy.", "known_errors": ["Against 15 barriers of small molecules on Ru, Rh, Ir and NiAl, derived from measurements (three are those of functionals that match molecular beams, one of them RPBE), the mean absolute error was 0.41 eV (46% of the mean size) in rev-vdW-DF2, 0.50 (55%) in r²SCAN+rVV10, 0.35 (39%) in optB88-vdW and 0.16 (18%) in RPBE. On average rev-vdW-DF2 put the 7 from the gas 0.56 eV (77%) too low, the 5 splittings on the surface 0.29 eV (31%) too low and the 3 recombinations 0.28 eV (22%) too high. In rev-vdW-DF2, 29 differences between them of over 0.2 eV (0.87 on average) were 58% off, and 86% had the right sign. So rev-vdW-DF2 missed our pass mark (0.2 eV and 25%, with differences under 50% off and 85% right in sign). RPBE met it. Trends between faces are barely tested. No measured case had a halogen, a precursor or a large ligand, or was on Mo or a silicide.", "A random 162 steps were searched again on PET-MAD alone, about three times as hard and from another seed. In rev-vdW-DF2 its top was over 0.1 eV lower (about 14% of a typical barrier) in 24, and that much higher in 11. Only 10 of the lower ones were converged saddles that lead to the products, and those were at most 0.5 eV lower.", "As a test of the program alone, VASP made r²SCAN+rVV10 single points on the same structures for 1099 steps of smaller fragments without spin. Its barriers differed from our DFT code's by a mean 0.004 eV (0.6% of their mean size), and by at most 0.03."], "outcome": "The top is a saddle that was converged on DFT's forces, with a negative curvature along its mode. DFT relaxations from its two sides gave the structures before and after it. Those could stop at 0.05 eV/Å, so either may be a shelf and no true minimum.", "top_above_the_reactants_eV": {"rev-vdW-DF2": 0.95, "r²SCAN+rVV10": 1.03, "optB88-vdW": 0.92, "RPBE": 0.92, "range": "0.11 eV, 12% of their mean size (0.11 eV without RPBE)"}, "reaction_energy_eV": {"rev-vdW-DF2": -0.43, "r²SCAN+rVV10": -0.48, "optB88-vdW": -0.5, "RPBE": -0.33, "range": "0.17 eV, 39% of their mean size (0.07 eV without RPBE)", "signs": "agree"}, "rates": {"about": "By transition-state theory, at kT/h over the highest in free energy of the top and the two sides, with no tunnelling, diffusion or count of equivalent paths. Where two fragments meet, a constant is per site, and is to be multiplied by both coverages. The adsorbate's atoms vibrate harmonically on a rigid slab, with imaginary modes and those under 50 cm⁻¹ raised to that, which understates the entropy of what is loosely bound.", "°C": [200, 300, 400], "forward": {"rev-vdW-DF2_zero_point_change_to_the_top_eV": -0.17, "rev-vdW-DF2_prefactor_over_the_top_at_300_°C_per_s": "6.4e+12", "log10_rate_constant_per_s": {"rev-vdW-DF2": [4.4, 5.9, 7.0], "r²SCAN+rVV10": [3.6, 5.2, 6.4], "optB88-vdW": [4.7, 6.2, 7.2], "RPBE": [4.8, 6.2, 7.3], "range": [1.2, 1.0, 0.9], "range_without_RPBE": [1.1, 1.0, 0.8]}}, "backward": {"rev-vdW-DF2_zero_point_change_to_the_top_eV": -0.01, "rev-vdW-DF2_prefactor_over_the_top_at_300_°C_per_s": "1.1e+13", "log10_rate_constant_per_s": {"rev-vdW-DF2": [-1.6, 0.9, 2.8], "r²SCAN+rVV10": [-2.9, -0.1, 1.9], "optB88-vdW": [-2.1, 0.6, 2.5], "RPBE": [-0.2, 2.1, 3.8], "range": [2.7, 2.2, 1.9], "range_without_RPBE": [1.3, 1.0, 0.9]}}}, "in_rev-vdW-DF2": {"apart": {"CH3N(CH3)CH2CH2NCH3*": "N to 2 Al; N to 1 Al", "CH3N(CH3)CH2CH2NCH2*": "C to 1 Al; N to 2 Al; N to 1 Al", "H*": "H to 1 Al"}, "along_the_path": {"before": {"eV_against_the_top_on_the_structures_mesh": -0.7, "parting_C1–H3_Å": 1.11, "bonded": "N to 1 Al (×2)"}, "top": {"eV_against_the_top_on_the_structures_mesh": 0.0, "parting_C1–H3_Å": 1.91, "bonded": "H to 1 Al; N to 1 Al (×2)"}, "after": {"eV_against_the_top_on_the_structures_mesh": -0.08, "parting_C1–H3_Å": 2.95, "bonded": "H to 1 Al; N to 1 Al (×2)"}}, "at_the_top": {"bonds_to_the_slab_Å": {"H3–Al(s)": [1.7], "N5–Al(s)": [1.98], "N12–Al(s)": [2.24]}, "own_bonds_Å": {"C1–N5": 1.31, "N5–C6": 1.47, "C6–C9": 1.54, "C9–N12": 1.5, "N12–C13": 1.49, "N12–C17": 1.49}, "bader_charge_e": -1.16, "bader_charges_e": {"C1": 0.56, "N5": -1.35, "C6": 0.32, "C9": 0.27, "N12": -1.08, "C13": 0.26, "C17": 0.27}, "work_function_eV": {"clean": 4.22, "with_it": 2.73}, "largest_move_of_a_slab_atom_Å": 0.19, "wavenumbers_cm-1": "286i 81 98 117 152 179 208 219 259 285 292 328 347 382 439 466 479 528 608 768 785 834 920 952 988 1001 1020 1033 1078 1129 1151 1179 1208 1234 1272 1316 1331 1355 1383 1395 1404 1413 1419 1423 1427 1441 1449 1508 2774 2872 2894 2899 2913 2948 2969 2977 2980 3010 3019 3076", "structure_Å": "C1 0.00 0.00 2.63; H2 -0.42 -0.04 3.64; H3 -1.63 0.55 1.80; H4 0.35 0.96 2.24; N5 0.41 -1.10 2.03; C6 0.14 -2.37 2.69; H7 -0.34 -2.18 3.67; H8 -0.62 -2.94 2.10; C9 1.40 -3.23 2.89; H10 1.65 -3.28 3.96; H11 2.25 -2.74 2.38; N12 1.34 -4.64 2.38; C13 2.56 -5.32 2.89; H14 2.58 -5.30 3.99; H15 2.56 -6.37 2.55; H16 3.46 -4.81 2.50; C17 0.17 -5.34 2.99; H18 0.21 -5.25 4.09; H19 0.21 -6.40 2.71; H20 -0.77 -4.93 2.60; Al(s) -1.85 0.72 0.13; Al(s) 0.67 -0.98 0.07; Al(s) 1.37 -4.83 0.15"}}, "run_times": ["a search for a fragment's poses with the learned potential PET-MAD (104 atoms): 884 s on 16 vCPUs (AMD EPYC).", "a search for a step's saddles with the learned potential PET-MAD (104 atoms): 605 s on 16 vCPUs (AMD EPYC).", "rev-vdW-DF2 search for a saddle and its ends in our DFT code, with the learned potential PET-MAD choosing the steps (104 atoms): 493 s on 16 vCPUs (AMD EPYC).", "rev-vdW-DF2 relaxation of a slab in our DFT code (84 atoms): 53 s on 16 vCPUs (Intel Xeon).", "rev-vdW-DF2 single point on a slab in our DFT code, with a search for lower electronic states, 3 runs (84 to 104 atoms): 25 to 516 s each on 16 vCPUs (AMD EPYC, Intel Xeon).", "r²SCAN+rVV10 single point on a slab in our DFT code, with a search for lower electronic states, 2 runs (84 to 104 atoms): 171 to 214 s each on 16 vCPUs (Intel Xeon).", "optB88-vdW single point on a slab in our DFT code, with a search for lower electronic states, 2 runs (84 to 104 atoms): 37 to 65 s each on 16 vCPUs (AMD EPYC).", "RPBE single point on a slab in our DFT code, with a search for lower electronic states, 2 runs (84 to 104 atoms): 48 to 58 s each on 16 vCPUs (AMD EPYC, Intel Xeon).", "searches for saddles and their ends with a learned potential, and not DFT (104 atoms): 13 s on one shared H100.", "rev-vdW-DF2 force constants of an adsorbate by finite differences in our DFT code, 4 runs (104 atoms): 385 to 640 s each on 16 vCPUs (AMD EPYC, Intel Xeon)."]}